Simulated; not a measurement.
{"series": "Ions by the loss of NH2 from M(NH2)(NEt2), in the gas", "what_changes": "the central atom, M", "about": "These values are gathered from the members' own records, and the series may have further members that aren't given here. A pair of members is compared in the methods that have both. The methods disagree on it if two put it in opposite orders, each by more than any stated margin, and it's otherwise too close to tell if one is within that margin. Signs are counted likewise. A percentage is null where the mean size is within the margin. Agreement between methods doesn't show that they're right.", "quantities": [{"quantity": "the threshold at 0 K of dissociative attachment, with the electron on what is lost, in eV", "methods_and_checks": ["A threshold is the least energy that an electron has to bring for the parts at rest, with no barrier or resonance calculated, and a negative one means that the step gives out energy. Single points in PySCF, in a triple-zeta basis with diffuse functions (quadruple zeta for CCSD(T)), on ωB97X-D3(BJ) structures, with a shared spin–orbit shift and, unless the value is vertical, zero-point energy. A member may never have been made. Each ion has the lowest form that any start reached. Other isomers weren't searched for, and may lie lower. Thresholds of attachment aren't checked against measurements."], "members": [{"member": "e⁻ + Mg(NH2)(NEt2) → Mg(NEt2) + NH2⁻", "ωB97M-V": 3.06, "PBE0-D3(BJ)": 2.89, "r²SCAN-D4": 2.85, "B2GP-PLYP-D3(BJ)": 2.95, "CCSD(T)": 2.95}, {"member": "e⁻ + Se(NH2)(NEt2) → Se(NEt2) + NH2⁻", "ωB97M-V": 1.52, "PBE0-D3(BJ)": 1.58, "r²SCAN-D4": 1.44, "B2GP-PLYP-D3(BJ)": 1.44, "CCSD(T)": 1.48}, {"member": "e⁻ + Te(NH2)(NEt2) → Te(NEt2) + NH2⁻", "ωB97M-V": 1.52, "PBE0-D3(BJ)": 1.57, "r²SCAN-D4": 1.44, "B2GP-PLYP-D3(BJ)": 1.46, "CCSD(T)": 1.48}], "agreement": {"margin": 0.05, "all methods": {"on_each_member's_sign": {"agree": 3, "disagree": 0}, "on_each_pair's_order": {"agree": 2, "disagree": 0, "too_close_to_tell": 1}}, "PBE0-D3(BJ) against ωB97M-V": {"on_each_member's_sign": {"agree": 3, "disagree": 0}, "on_each_pair's_order": {"agree": 2, "disagree": 0, "too_close_to_tell": 1}, "mean_difference": -0.02, "mean_absolute_difference_as_percent_of_the_mean_size": 4.6, "mean_absolute_difference_in_changes_between_members_as_percent_of_their_mean_size": 14.9}, "r²SCAN-D4 against ωB97M-V": {"on_each_member's_sign": {"agree": 3, "disagree": 0}, "on_each_pair's_order": {"agree": 2, "disagree": 0, "too_close_to_tell": 1}, "mean_difference": -0.123, "mean_absolute_difference_as_percent_of_the_mean_size": 6.1, "mean_absolute_difference_in_changes_between_members_as_percent_of_their_mean_size": 8.4}, "B2GP-PLYP-D3(BJ) against ωB97M-V": {"on_each_member's_sign": {"agree": 3, "disagree": 0}, "on_each_pair's_order": {"agree": 2, "disagree": 0, "too_close_to_tell": 1}, "mean_difference": -0.0833, "mean_absolute_difference_as_percent_of_the_mean_size": 4.1, "mean_absolute_difference_in_changes_between_members_as_percent_of_their_mean_size": 3.2}, "CCSD(T) against ωB97M-V": {"on_each_member's_sign": {"agree": 3, "disagree": 0}, "on_each_pair's_order": {"agree": 2, "disagree": 0, "too_close_to_tell": 1}, "mean_difference": -0.0633, "mean_absolute_difference_as_percent_of_the_mean_size": 3.1, "mean_absolute_difference_in_changes_between_members_as_percent_of_their_mean_size": 4.5}}}, {"quantity": "the threshold at 0 K of dissociative ionisation, in eV", "methods_and_checks": ["A threshold is the least energy that an electron has to bring for the parts at rest, with no barrier or resonance calculated, and a negative one means that the step gives out energy. Single points in PySCF, in a triple-zeta basis with diffuse functions (quadruple zeta for CCSD(T)), on ωB97X-D3(BJ) structures, with a shared spin–orbit shift and, unless the value is vertical, zero-point energy. A member may never have been made. Each ion has the lowest form that any start reached. Other isomers weren't searched for, and may lie lower. The check that follows covers only the members that are marked as within it. On 16 measured thresholds of dissociative ionisation (of halomethanes, three hydrides and three carbonyls), ωB97M-V is off by a mean of 0.25 eV (2.1%), which passes the limit of 3% that was set beforehand, as do its trends."], "members": [{"member": "e⁻ + Mg(NH2)(NEt2) → Mg(NEt2)⁺ (rearranged) + NH2 + 2 e⁻", "note": "Mg(NEt2)⁺ has 1 new Mg–C contact at a bonding distance (2.39 Å). So this value isn't comparable with an intact ion's.", "ωB97M-V": 10.18, "PBE0-D3(BJ)": 10.06, "r²SCAN-D4": 10.0, "B2GP-PLYP-D3(BJ)": 10.16, "CCSD(T)": 10.21}, {"member": "e⁻ + Se(NH2)(NEt2) → Se(NEt2)⁺ + NH2 + 2 e⁻", "ωB97M-V": 9.71, "PBE0-D3(BJ)": 9.64, "r²SCAN-D4": 9.45, "B2GP-PLYP-D3(BJ)": 9.51, "CCSD(T)": 9.59}, {"member": "e⁻ + Te(NH2)(NEt2) → Te(NEt2)⁺ + NH2 + 2 e⁻", "note": "The triplet of Te(NEt2)⁺ lies too close to its singlet to be sure of its spin. In ωB97M-V, Te(NEt2)⁺ is a mixture of spins (⟨S²⟩ is 0.25, against 0.00 for a pure singlet), and no energy is corrected for that.", "ωB97M-V": 9.52, "PBE0-D3(BJ)": 9.37, "r²SCAN-D4": 9.19, "B2GP-PLYP-D3(BJ)": 9.35, "CCSD(T)": 9.4}], "agreement": {"margin": 0.05, "all methods": {"on_each_member's_sign": {"agree": 3, "disagree": 0}, "on_each_pair's_order": {"agree": 3, "disagree": 0}}, "PBE0-D3(BJ) against ωB97M-V": {"on_each_member's_sign": {"agree": 3, "disagree": 0}, "on_each_pair's_order": {"agree": 3, "disagree": 0}, "mean_difference": -0.113, "mean_absolute_difference_as_percent_of_the_mean_size": 1.2, "mean_absolute_difference_in_changes_between_members_as_percent_of_their_mean_size": 12.1}, "r²SCAN-D4 against ωB97M-V": {"on_each_member's_sign": {"agree": 3, "disagree": 0}, "on_each_pair's_order": {"agree": 3, "disagree": 0}, "mean_difference": -0.257, "mean_absolute_difference_as_percent_of_the_mean_size": 2.6, "mean_absolute_difference_in_changes_between_members_as_percent_of_their_mean_size": 22.7}, "B2GP-PLYP-D3(BJ) against ωB97M-V": {"on_each_member's_sign": {"agree": 3, "disagree": 0}, "on_each_pair's_order": {"agree": 3, "disagree": 0}, "mean_difference": -0.13, "mean_absolute_difference_as_percent_of_the_mean_size": 1.3, "mean_absolute_difference_in_changes_between_members_as_percent_of_their_mean_size": 27.3}, "CCSD(T) against ωB97M-V": {"on_each_member's_sign": {"agree": 3, "disagree": 0}, "on_each_pair's_order": {"agree": 3, "disagree": 0}, "mean_difference": -0.07, "mean_absolute_difference_as_percent_of_the_mean_size": 0.9, "mean_absolute_difference_in_changes_between_members_as_percent_of_their_mean_size": 22.7}}}, {"quantity": "the threshold at 0 K of dissociative attachment, with the electron on what remains, in eV", "methods_and_checks": ["A threshold is the least energy that an electron has to bring for the parts at rest, with no barrier or resonance calculated, and a negative one means that the step gives out energy. Single points in PySCF, in a triple-zeta basis with diffuse functions (quadruple zeta for CCSD(T)), on ωB97X-D3(BJ) structures, with a shared spin–orbit shift and, unless the value is vertical, zero-point energy. A member may never have been made. Each ion has the lowest form that any start reached. Other isomers weren't searched for, and may lie lower. Thresholds of attachment aren't checked against measurements."], "members": [{"member": "e⁻ + Mg(NH2)(NEt2) → Mg(NEt2)⁻ + NH2", "ωB97M-V": 2.61, "PBE0-D3(BJ)": 2.42, "r²SCAN-D4": 2.45, "B2GP-PLYP-D3(BJ)": 2.63, "CCSD(T)": 2.56}, {"member": "e⁻ + Se(NH2)(NEt2) → Se(NEt2)⁻ + NH2", "ωB97M-V": 0.71, "PBE0-D3(BJ)": 0.74, "r²SCAN-D4": 0.58, "B2GP-PLYP-D3(BJ)": 0.68, "CCSD(T)": 0.64}, {"member": "e⁻ + Te(NH2)(NEt2) → Te(NEt2)⁻ + NH2", "ωB97M-V": 0.53, "PBE0-D3(BJ)": 0.53, "r²SCAN-D4": 0.4, "B2GP-PLYP-D3(BJ)": 0.53, "CCSD(T)": 0.49}], "agreement": {"margin": 0.05, "all methods": {"on_each_member's_sign": {"agree": 3, "disagree": 0}, "on_each_pair's_order": {"agree": 3, "disagree": 0}}, "PBE0-D3(BJ) against ωB97M-V": {"on_each_member's_sign": {"agree": 3, "disagree": 0}, "on_each_pair's_order": {"agree": 3, "disagree": 0}, "mean_difference": -0.0533, "mean_absolute_difference_as_percent_of_the_mean_size": 5.7, "mean_absolute_difference_in_changes_between_members_as_percent_of_their_mean_size": 10.6}, "r²SCAN-D4 against ωB97M-V": {"on_each_member's_sign": {"agree": 3, "disagree": 0}, "on_each_pair's_order": {"agree": 3, "disagree": 0}, "mean_difference": -0.14, "mean_absolute_difference_as_percent_of_the_mean_size": 10.9, "mean_absolute_difference_in_changes_between_members_as_percent_of_their_mean_size": 1.4}, "B2GP-PLYP-D3(BJ) against ωB97M-V": {"on_each_member's_sign": {"agree": 3, "disagree": 0}, "on_each_pair's_order": {"agree": 3, "disagree": 0}, "mean_difference": -0.00333, "mean_absolute_difference_as_percent_of_the_mean_size": 1.3, "mean_absolute_difference_in_changes_between_members_as_percent_of_their_mean_size": 2.4}, "CCSD(T) against ωB97M-V": {"on_each_member's_sign": {"agree": 3, "disagree": 0}, "on_each_pair's_order": {"agree": 3, "disagree": 0}, "mean_difference": -0.0533, "mean_absolute_difference_as_percent_of_the_mean_size": 4.2, "mean_absolute_difference_in_changes_between_members_as_percent_of_their_mean_size": 1.4}}}]}